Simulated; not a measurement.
{"formula": "Y2Pt3Al9", "space_group": "C2/c", "property": "orbital make-up of the electronic states", "method": {"name": "r²SCAN, with Löwdin's projections of the states", "program": "our DFT code", "known_error": "In our tests on 61 crystals, our DFT code and VASP agreed within 0.05 eV on a centre and 1 point on a share nine times in ten, but another choice of orbitals often changes a share by 10 to 60% of itself, and typically moves a centre by 0.1 eV, or by 0.3 for an early metal's d and 0.7 for a metal's p."}, "notes": ["Our DFT code projects the states on free atoms' orbitals, made orthogonal by Löwdin's method, and our own script averages over energy, so counts and shares are approximate.", "A shell's centre is the mean energy of the middle 80% of its filled states, over all its element's atoms, and its marks are the means around their 10% and 90% points. Its count includes its share of the bonds, so a formally empty shell has one too.", "Energies are from the Fermi level, and states are counted down to −12 eV, or −17 for Y 4d and Al 3p. A shell may have gaps between its marks, so its centre is a mean and needn't be a level. Weight in a distant band can pull a mark far out, and the centre too.", "Densities of states are of both spins, and are converged to about 5%, except beside narrow peaks and in dips. Those at the Fermi level are averaged over about 0.1 eV, so beside a steep edge they take in its tail.", "The rest of the states lies in shells that aren't named, such as most elements' outer s, or in no orbital, as between the atoms. Most metals' empty p shells aren't projected on, so their neighbours' counts and shares take in part of that weight.", "The d shell of Y is wide enough to take in part of the neighbours' states, so its weight in the filled states and at the Fermi level can be too high.", "These states are calculated without spin–orbit coupling, which would split Pt 5d."], "caution": "The crystal's structure or ground state is in some doubt; see the notes after the results.", "values": {"filled_shells": {"Y 4d": {"electrons_per_atom": 2.5, "centre_eV": -3.16, "lower_mark_eV": -7.3, "upper_mark_eV": -0.7}, "Pt 5d": {"electrons_per_atom": 9.0, "centre_eV": -5.44, "lower_mark_eV": -6.9, "upper_mark_eV": -3.6}, "Al 3p": {"electrons_per_atom": 2.2, "centre_eV": -4.72, "lower_mark_eV": -8.9, "upper_mark_eV": -1.8}}, "states_at_the_fermi_level_per_eV_per_atom": 0.25, "mean_states_per_eV_per_atom_in_ranges_from_the_fermi_level": {"−1.5 to 0 eV": 0.14, "−0.3 to 0 eV": 0.23, "0 to 0.3 eV": 0.36, "0 to 1.5 eV": 0.52}, "shares_at_the_fermi_level_percent": {"Y 4d": 42, "Al 3p": 33, "Pt 5d": 14, "the rest": 12}, "states_at_the_fermi_level_per_eV_per_atom_of_its_element": {"Y 4d": 0.73, "Pt 5d": 0.16, "Al 3p": 0.13}}, "structure": {"cell": {"a": 13.206, "b": 7.595, "c": 10.379, "beta": 115.13}, "sites": [["Y", "8f", 0.1691, 0.0841, 0.2496], ["Pt", "4c", 0.25, 0.25, 0], ["Pt", "8f", 0.0854, 0.2429, 0.5001], ["Al", "4e", 0, 0.3735, 0.25], ["Al", "8f", 0.059, 0.0835, 0.9259], ["Al", "8f", 0.1029, 0.3154, 0.7483], ["Al", "8f", 0.1026, 0.4158, 0.0588], ["Al", "8f", 0.2254, 0.417, 0.4288]], "relaxed_in": "r²SCAN", "starting_structure": "a calculated one from the Alexandria database"}, "ground_state": {"method": "r²SCAN", "program": "our DFT code", "energy_above_hull_meV_per_atom": 41, "magnetic_order": "ferromagnetic"}, "notes_on_the_results": {"notes": ["Within 1.5 eV of the Fermi level the density of states, per eV and atom and averaged over about 0.1 eV, is highest (0.67) at +0.60 eV. Within 1.5 eV of the Fermi level it is lowest (0.039) at −0.50 eV.", "The remaining notes are on the crystal's structure and ground state.", "DFT often gives a metal weak moments that the real one lacks, so this one's may not be real."]}, "run_times": {"this_property": ["Our DFT code, r²SCAN single point with density of states (28 atoms, 6×6×6 k-mesh, 10×10×10 k-mesh for the density of states, spin-polarised): 3.6 min on 16 vCPUs (AMD EPYC)."]}}